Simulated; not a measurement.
{"formula": "MgTiIr2", "space_group": "Fm-3m", "property": "refractive index and optical absorption", "method": {"name": "r²SCAN by independent particles, moved to HSE06's gap, without excitons, local fields, phonons or spin–orbit coupling", "program": "dft", "known_error": "In our test on PbTe, whose gap spin–orbit coupling nearly closes, this method falsely made it a solar cell of 28% efficiency."}, "notes": ["The onsets share the error of HSE06's gap. In our tests on nine compounds of Pd, Pt or Ir without moments, none an oxide, fluoride or chloride, HSE06 missed the measured gap by 0.3 eV on average, either way.", "The remaining notes are on the crystal's structure and ground state.", "In an intermetallic compound, boride, carbide or silicide of a transition metal, the gap in r²SCAN can be too wide as well as too narrow.", "With spin–orbit coupling a gap in r²SCAN is usually too narrow, so it needn't be nearer the real one than the gap without."], "caution": "Some of these results are doubtful; see the notes after them.", "structure": {"cell": {"a": 6.153}, "sites": [["Mg", "4a", 0, 0, 0], ["Ti", "4b", 0.5, 0.5, 0.5], ["Ir", "8c", 0.25, 0.25, 0.25]], "relaxed_in": "r²SCAN", "starting_structure": "a calculated one from the Open Quantum Materials Database"}, "values": {"refractive_index_at_long_wavelengths": 7.15, "electronic_permittivity": 51.1, "refractive_index_at_589_nm": 3.85, "abbe_number": null, "onset_of_direct_absorption_at_1_per_μm_eV": 0.54, "onset_above_band_gap_eV": 0.05, "onset_of_direct_absorption_at_10_per_μm_eV": 0.66, "direct_absorption_at_589_nm_per_μm": 93, "efficiency_of_an_ideal_solar_cell_0.5_μm_thick_by_direct_absorption_percent": 14.0}, "ground_state": {"method": "r²SCAN", "program": "dft", "energy_above_hull_meV_per_atom": 0, "magnetic_order": "none"}, "notes_on_the_results": {"notes": ["Spin–orbit coupling takes much of HSE06's gap, so this spectrum, which lacks it, may be far from the real one.", "Every transition is moved up by 0.35 eV, which makes the least direct gap 0.54 eV, as in HSE06. The band gap in HSE06 is 0.49 eV, and without phonons nothing is absorbed between the two.", "The transition across r²SCAN's least direct gap, at X, is allowed: its Kane energy 2|p|²/m is 6.37 eV, as a mean over polarisations. That is summed over the 2 transitions within about 0.03 eV of the lowest.", "Up to 8 eV, the mean ε₂, smoothed, has peaks of 54 at 1.2 eV, 25 at 3.1 eV and 24 at 4.2 eV.", "Light of 589 nm lies above the direct gap, so the index there is the real part of a complex one, which we haven't tested and which can change fast with the wavelength. The index doesn't rise from 656 nm to 486, where it is 4.84 and 3.01, so it has no Abbe number.", "Sunlight (AM1.5G) offers 66.8 mA/cm² above the band gap of 0.49 eV, of which a film 500 nm thick on a mirror, with no reflection at its front, absorbs 65.2. With only the radiative loss of a perfect absorber with that gap, a film's efficiency would be 14.0%. That is as uncertain as the absorption near the edge.", "The shift exceeds the gap that it corrects, so the strength of the absorption near the edge is uncertain.", "Spin–orbit coupling, which is left out, narrows the least direct gap by 0.38 eV, and may move the onsets by as much. A solar cell's efficiency could be far from this one.", "Spin–orbit coupling may invert these bands, which would make this spectrum's edge false."]}, "run_times": {"this_property": ["HSE06 single point (4 atoms, 6×6×6 k-mesh): 7 s on 16 vCPUs (AMD EPYC).", "HSE06 single point with band energies (4 atoms, 6×6×6 k-mesh, bands at 3 k-points): 9 s on 16 vCPUs (AMD EPYC).", "r²SCAN single point with independent-particle optics, 2 runs (4 atoms, 8×8×8 k-mesh): 5 s (1 k-point for the optics, 21 empty bands) and 47 s (29 empty bands) on 4 vCPUs (AMD EPYC).", "Together these used 7.7 vCPU-minutes."]}}